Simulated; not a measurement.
{"formula": "NaPuW2O8", "space_group": "I-4", "property": "Bader charges", "method": {"name": "r²SCAN+U (U = 1 eV on Pu and 3 eV on W), with Bader's analysis of the density", "program": "our DFT code", "known_error": "In our tests on over 100 crystals, our DFT code's and VASP's mean charges of an element differed by 0.01 e in the median, and by about 0.3 e at most, in perchlorates, where our DFT code's match a calculation with all the electrons."}, "notes": ["A Bader charge is not an oxidation state: in a salt it's usually smaller, and in an alloy it also counts how the atoms share the space.", "Our own script averages the atoms' charges, and gives any maximum of the density on a bond between two like atoms of a non-metal or metalloid to those atoms.", "The values leave out spin–orbit coupling.", "The remaining notes are on the crystal's structure and ground state.", "With spin–orbit coupling a gap in r²SCAN+U is usually too narrow, so it needn't be nearer the real one than the gap without.", "r²SCAN+U can choose the wrong magnetic order, or give one to a crystal that really has none."], "caution": "The crystal's structure or ground state is in some doubt; see the notes after the results.", "values": {"mean_charges_e": {"Na": 0.91, "Pu": 2.29, "W": 3.05, "O": -1.16}, "mean_basin_volumes_Å3": {"Na": 8.3, "Pu": 17.4, "W": 10.0, "O": 14.3}}, "structure": {"cell": {"a": 5.308, "c": 11.389}, "sites": [["Na", "2a", 0, 0, 0], ["Pu", "2c", 0, 0.5, 0.25], ["W", "2b", 0, 0, 0.5], ["W", "2d", 0, 0.5, 0.75], ["O", "8g", 0.1484, 0.2361, 0.4116], ["O", "8g", 0.1572, 0.7376, 0.8343]], "relaxed_in": "r²SCAN+U (U = 1 eV on Pu and 3 eV on W)", "starting_structure": "a calculated one from the Open Quantum Materials Database"}, "ground_state": {"method": "r²SCAN+U", "program": "our DFT code", "energy_above_hull_meV_per_atom": 0, "magnetic_order": "ferromagnetic", "kind_of_order_is_decided_in_this_method": false}, "notes_on_the_results": {"notes": ["The remaining notes are on the crystal's structure and ground state.", "The ground state's moments on plutonium are the spins alone, without the orbital moments that spin–orbit coupling brings. The real moments on plutonium, and their order, may be quite different, or they may vanish.", "The magnetic order is undecided, since the lowest states are too close to rank with confidence.", "The gap depends on the order: in r²SCAN+U and on the same k-points, another state, with opposed spins and no net moment, has a gap that is 0.06 eV wider.", "An order of the f orbitals strains the crystal by up to 0.3% and shifts atoms by up to 0.02 Å, which is averaged out in the structure that is given."]}, "run_times": {"this_property": ["Our DFT code, r²SCAN+U single point with Bader charges (12 atoms, 288 k-points, spin-polarised): 41 s on 16 vCPUs (AMD EPYC)."]}}